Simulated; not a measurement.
{"formula": "Hf3ZrSn2C2", "space_group": "P3m1", "property": "Mössbauer parameters", "of": {"nucleus": "119Sn"}, "method": {"name": "r²SCAN", "program": "dft", "known_error": "In our tests its isomer shifts missed 27 measured ones by 0.12 mm/s on average, and its splittings were typically a quarter off, and too large for tin(II)."}, "notes": ["The parameters are for atoms at rest. Velocities are for the γ ray of 23.87 keV. The splitting has the sign of eQVzz, for the excited level's tabulated quadrupole moment Q of −132 mb (Stone, IAEA, INDC(NDS)-0833, 2021). A site's number counts its element's sites in the structure's order.", "The isomer shift is against CaSnO₃ or SnO₂, from the density at the nucleus by a straight line that is fitted to the measured shifts of 27 sites. How well it ranks similar crystals hasn't been tested.", "Spin–orbit coupling is left out, which can move the gradients at and beside Hf and Sn. In our tests it moved some heavy elements' by next to nothing, and Bi's in Bi₂Se₃ by over half."], "structure": {"cell": {"a": 3.339, "c": 14.501}, "sites": [["Hf", "1a", 0, 0, 0], ["Hf", "1a", 0, 0, 0.3286], ["Hf", "1b", "1/3", "2/3", 0.4974], ["Zr", "1b", "1/3", "2/3", 0.8286], ["Sn", "1a", 0, 0, 0.6618], ["Sn", "1b", "1/3", "2/3", 0.1645], ["C", "1c", "2/3", "1/3", 0.4128], ["C", "1c", "2/3", "1/3", 0.9178]], "relaxed_in": "r²SCAN", "starting_structure": "a calculated one from the Open Quantum Materials Database"}, "values": {"sites": {"Sn1": {"isomer_shift_mm_per_s": 2.03, "quadrupole_splitting_mm_per_s": 2.47, "Vzz_1e21_V_per_m2": -29.8, "asymmetry": 0, "Vzz_axis": "along c"}, "Sn2": {"isomer_shift_mm_per_s": 2.0, "quadrupole_splitting_mm_per_s": 2.35, "Vzz_1e21_V_per_m2": -28.4, "asymmetry": 0, "Vzz_axis": "along c"}}, "mean_isomer_shift_mm_per_s": 2.02}, "ground_state": {"method": "r²SCAN", "program": "dft", "energy_above_hull_meV_per_atom": 14, "magnetic_order": "none"}, "notes_on_the_results": {"notes": ["By Löwdin's projections, Sn1's valence shell holds 1.42 s and 2.85 p electrons, of which the p orbital along the axis of Vzz holds 1.21 electrons, and the two across it 0.82 each on average; Sn2's valence shell holds 1.40 s and 2.85 p electrons, of which the p orbital along the axis of Vzz holds 1.20 electrons, and the two across it 0.82 each on average. These counts move charge from anions to cations, so they compare only between sites with like neighbours, and to about 0.03 electron. In our tests such counts followed large changes of a gradient, but not always those of about 10%. In a few test crystals an s electron was worth about +3.6 mm/s of shift, and a p electron −0.4."]}, "run_times": {"this_property": ["r²SCAN single point with electric field gradients, 2 runs (8 atoms): 16 s (1,805 k-points) and 27 s (3,042 k-points) on 16 vCPUs (AMD EPYC).", "r²SCAN single point (8 atoms, 900 k-points): 41 s on 4 vCPUs (AMD EPYC).", "Together these used 14 vCPU-minutes."]}}